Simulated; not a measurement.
{"formula": "CsAgMnCl4", "space_group": "P2_1/m", "property": "magnetic ground state among collinear orders", "method": {"name": "r²SCAN+U+rVV10 (U = 1.7 eV on Mn)", "program": "dft", "known_error": "On oxides and halides with a U in our tests, it told rightly whether a magnet has a net moment or is an antiferromagnet in 158 of 184, missed measured ordered moments by 0.3 μB on average, and gave an order to 10 of 11 that really have none. Its competing phases and elements may have used any of our builds. Put on one zero, their energies agreed within 0.13 meV per atom in nine of ten, but about one magnetic run in fifty ended in another state."}, "notes": ["The moments are spins alone, and a site's is that within a sphere whose radius is about 0.4 of its atom's shortest bond.", "A label such as Cl1 counts that element's sites, in the structure's order.", "In our tests on five chlorides and bromides, the gap in r²SCAN with a U was up to 1.5 eV too narrow."], "caution": "Some of these results are doubtful; see the notes after them.", "values": {"magnetic_order": "antiferromagnetic", "kind_of_order_is_decided_in_this_method": true, "net_moment_μB_per_formula_unit": 0.0, "site_moments_μB": {"Mn": [4.29, -4.29], "Cl1": [0.03, -0.03], "Cl2": [0.03, -0.03], "Cl3": [0.04, -0.04]}, "list_of_orders": [{"order": "the ground state's order (spins opposed in all of the Mn–Mn pairs at 5.43 Å, all at 6.07 Å, none at 6.17 Å and all at 6.70 Å)", "energy_meV_per_magnetic_atom": -1.2}, {"order": "spins opposed in all of the Mn–Mn pairs at 5.43 Å, none at 6.07 Å, all at 6.17 Å and all at 6.70 Å", "energy_meV_per_magnetic_atom": -1.1}, {"order": "spins opposed in half of the Mn–Mn pairs at 5.43 Å, half at 6.07 Å, all at 6.17 Å and half at 6.70 Å", "energy_meV_per_magnetic_atom": -0.9}, {"order": "spins opposed in all of the Mn–Mn pairs at 5.43 Å, all at 6.07 Å, none at 6.17 Å and none at 6.70 Å", "energy_meV_per_magnetic_atom": -0.9}, {"order": "parallel spins", "energy_meV_per_magnetic_atom": 0}]}, "structure": {"cell": {"a": 6.171, "b": 7.1, "c": 9.223, "beta": 103.97}, "sites": [["Cs", "2e", 0.2686, 0.25, 0.4209], ["Ag", "2e", 0.633, 0.25, 0.983], ["Mn", "2e", 0.1361, 0.25, 0.8171], ["Cl", "2e", 0.0602, 0.25, 0.0528], ["Cl", "2e", 0.8315, 0.25, 0.608], ["Cl", "4f", 0.3843, -0.0001, 0.7884]], "relaxed_in": "r²SCAN+U+rVV10 (U = 1.7 eV on Mn)", "starting_structure": "a calculated one from the Alexandria database"}, "ground_state": {"method": "r²SCAN+U+rVV10", "program": "dft", "energy_above_hull_meV_per_atom": 78}, "notes_on_the_results": {"notes": ["By their coarse meshes of k-points, the list's energies can be several meV off.", "Spins are opposed in all of the Mn–Mn pairs at 5.43 Å and in all at 6.07 Å. The spins form alternating (010) layers, 3.6 Å apart.", "This is the lowest state found from ten collinear starts. The list's distances and energies, per Mn, are from rougher runs with fewer k-points, on the structure relaxed from parallel spins. With the full k-points, and relaxed only where that promised a gain, this state lies 1.2 meV per Mn below parallel spins. Relaxing this order promised next to no gain, so its structure is the one to which the parallel start relaxed. The list leaves out further states, from −0.9 up."]}}